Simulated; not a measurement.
{"formula": "Ba2Au6GeSb", "space_group": "C2/m", "property": "optical response and colour of a metal", "method": {"name": "r²SCAN", "program": "dft", "known_error": "In our tests on 21 metals, its reflectance near 633 nm missed the measured one by 4 percentage points in the median, but by 19 to 28 in copper, TiN and AuAl₂, and in an earlier test by 38 in VN."}, "notes": ["The spectrum is that of independent particles, without local fields or spin–orbit coupling. The free electrons' damping isn't calculated, but taken as 0.1 eV. The transitions between bands are smeared by 0.1 eV, and their lifetimes, which would smooth peaks and dips, are left out.", "A reflectance is a flat surface's at normal incidence, and the colour is that of its mirror reflection in daylight. They and ε are means over polarisations. The film is free-standing and has that mean ε, and the sunlight is AM1.5G. The sphere is far smaller than the wavelength, and a value for a range is a mean over photon energy.", "r²SCAN puts the filled d bands of Au too high, so any transitions from them begin too low, in a true metal by some tenths of an eV.", "The lowest plasmon is taken as the first energy at which ε₁ rises through zero with an ε₂ under 2, or under 5 if that zero is sharp. The strongest peak of energy loss can lie far higher. Over 8 eV ε₁ often grazes zero, so the plasmon can be many eV wide, and another zero could have counted. Its energy hasn't been tested against measurement."], "values": {"unscreened_plasma_energy_of_free_electrons_eV": 4.31, "least_unscreened_plasma_energy_over_polarisations_eV": 3.02, "polarisation_of_plasmon_and_onset": "in the direction in which the crystal conducts best", "lowest_plasmon_eV": 9.48, "interband_onset_eV": null, "reflectance_percent": {"450 nm": 52, "550 nm": 57, "633 nm": 61, "650 nm": 62}, "permittivity_at_633_nm": {"ε1": -6.8, "ε2": 12}, "interband_ε2": {"0.5 eV": 79, "0.75 eV": 48, "1 eV": 28, "1.25 eV": 25, "1.5 eV": 21, "2 eV": 12, "3 eV": 8.5, "5 eV": 4.9}, "plasmonic_quality_−ε1/ε2_at_633_nm": 0.55, "colour_CIELAB": {"L*": 80, "a*": 1, "b*": 4, "C*": 5}, "sunlight_absorbed_by_an_opaque_piece_percent": 37, "daylight_through_a_10_nm_film_percent": 36, "width_of_hyperbolic_range_eV": 0.0, "absorption_of_a_small_sphere_in_water_um2_per_um3": {"400 to 700 nm": 24, "700 to 1350 nm": 5.1}, "mean_interband_ε2_from_800_to_2500_nm": 37}, "structure": {"cell": {"a": 13.238, "b": 5.72, "c": 9.145, "beta": 131.89}, "sites": [["Ba", "4i", 0.2443, 0, 0.7068], ["Au", "4i", 0.2475, 0, 0.1019], ["Au", "8j", 0.0056, 0.2509, 0.7713], ["Ge", "2a", 0, 0, 0], ["Sb", "2d", 0, 0.5, 0.5]], "relaxed_in": "r²SCAN", "starting_structure": "a calculated one from the Alexandria database"}, "ground_state": {"method": "r²SCAN", "program": "dft", "energy_above_hull_meV_per_atom": 122, "magnetic_order": "none"}, "notes_on_the_results": {"notes": ["The free electrons' plasma energy is 4.31 eV (5.7 along c, 3.7 along b and 3.0 perpendicular to the bc plane). The plasmon is given for light polarised in the direction in which the crystal conducts best. That polarisation's ε₁ first rises through zero at 4.67 eV, but with an ε₂ of 4.1 that is too damped to count as a plasmon. With such a loss a zero counts only if its width is under a fifth of its energy, and this one's width is more than that energy. The lowest zero that is sharp, or has little loss, is the plasmon at 9.48 eV.", "For light polarised in the direction in which the crystal conducts best, the ε₂ of the transitions between bands is already over 1 at 0.3 eV, the lowest energy that is looked at, so no onset is given. A clear window, in which it stays under 1 just above the plasmon, is looked for only where the plasmon lies under 5 eV.", "At 633 nm, by axis, ε is −14 + 11i along c, −6.7 + 11i along b and 0.17 + 15i perpendicular to the bc plane. Depending on the polarisation, the reflectance runs from 49 to 74%, a contrast of 25 points.", "Between 0.5 and 5 eV, a small sphere of it in water absorbs with its most prominent peak at 3.68 eV, where its cross-section for each volume is 75 μm² per μm³ and ε is −2.4 + 3.4i for the polarisation that absorbs most. The sphere's plasmon needs ε₁ near −3.5 and a small ε₂.", "From 3.89 eV to 5.03 eV, ε₁ is negative for one polarisation and positive for another, and that is the widest of several such stretches. But to count as hyperbolic it has to be larger in size than ε₂ in both, and no such range is 0.05 eV wide. Within that stretch it comes nearest at 4.69 eV, where ε is −0.74 + 5.7i along b and 0.75 + 5.8i nearly perpendicular to the bc plane."]}, "run_times": {"this_property": ["r²SCAN single point with independent-particle optics (10 atoms, 256 k-points, 128-point k-mesh for the optics, 165 bands, k·p interpolation between the k-points): 77 s on 16 vCPUs (Intel Xeon)."]}}